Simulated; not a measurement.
{"formula": "Fr4IBr3", "space_group": "Cmmm", "property": "refractive index and optical absorption", "method": {"name": "r²SCAN with spin–orbit coupling, by independent particles, with the shift that would give HSE06's gap without the coupling, and without excitons, local fields or phonons", "program": "dft", "known_error": "In our tests it missed 15 measured gaps of compounds of Tl, Pb or Bi by 0.4 eV on average, mostly too low, and eight refractive indices were 4% too high."}, "notes": ["Each transition is smeared by 0.1 eV, which limits how well an onset is placed.", "The onsets rest on HSE06's gap, which is too narrow in such halides, and leave out excitons, which lower a real edge and so take back part of that error. In our tests on five, that gap lay from 1.5 eV under the measured edge of absorption to 0.3 above it.", "The remaining notes are on the crystal's structure and ground state.", "Nearly all the compounds of Fr from which the hull is built are copies of like elements' compounds, so a missing competing phase is likelier than usual.", "The gap of a halide in r²SCAN+rVV10 is typically 25 to 35% too narrow, by our tests.", "With spin–orbit coupling a gap in r²SCAN+rVV10 is usually too narrow, so it needn't be nearer the real one than the gap without."], "structure": {"cell": {"a": 10.584, "b": 14.973, "c": 5.294}, "sites": [["Fr", "4g", 0.2376, 0, 0], ["Fr", "4j", 0, 0.2441, 0.5], ["I", "2c", 0.5, 0, 0.5], ["Br", "2d", 0, 0, 0.5], ["Br", "4e", 0.25, 0.25, 0]], "relaxed_in": "r²SCAN+rVV10", "starting_structure": "a guess, made by putting other elements into another crystal's structure, with its cell estimated from like compounds, by learned potentials and a fit to DFT's volumes"}, "values": {"refractive_index_at_long_wavelengths": 1.68, "electronic_permittivity": 2.82, "refractive_index_at_589_nm": 1.71, "birefringence_at_long_wavelengths": 0.001, "birefringence_at_589_nm": 0.001, "abbe_number": 31, "onset_of_direct_absorption_at_1_per_μm_eV": 4.54, "onset_above_band_gap_eV": 0.18, "onset_of_direct_absorption_at_10_per_μm_eV": 5.51, "direct_absorption_at_589_nm_per_μm": 0, "efficiency_of_an_ideal_solar_cell_0.5_μm_thick_by_direct_absorption_percent": 0.0}, "ground_state": {"method": "r²SCAN+rVV10", "program": "dft", "energy_above_hull_meV_per_atom": 61, "magnetic_order": "none"}, "notes_on_the_results": {"notes": ["Every transition is moved up by 0.46 eV, which without the coupling would make the least direct gap 4.66 eV, as in HSE06. The coupling narrows r²SCAN's least direct gap by 0.30 eV, to 3.90 eV, which the shift makes 4.36 eV. It narrows r²SCAN's band gap by 0.30 eV, and the same change turns the 4.66 eV in HSE06 into 4.36 eV.", "The polarisations' onsets lie close together: their spread, from where one reaches 1 per μm to where all do, is 0.03 eV.", "Up to 11 eV, the mean ε₂, smoothed by 0.1 eV, has peaks of 2.6 at 7.0 eV and 3.6 at 9.2 eV.", "Without the coupling, by the same functional and shift, absorption would reach 1 per μm at 4.78 eV, which is 0.12 eV above its band gap of 4.66 eV; the index at 589 nm would be 1.70; the Abbe number would be 32.4; a film's efficiency would be 0.0%."]}, "run_times": {"this_property": ["r²SCAN single point, 2 runs (8 atoms): 21 s (32 k-points) and 30 s (96 k-points) on 4 vCPUs (Intel Xeon).", "r²SCAN single point with band energies, 2 runs (8 atoms, 32 k-points): 37 s (bands at 15 k-points) and 65 s (bands at 52 k-points) on 4 vCPUs (Intel Xeon).", "HSE06 single point with band energies (8 atoms, 12 k-points, bands at 4 k-points): 20 s on 16 vCPUs (Intel Xeon).", "r²SCAN+SOC single point with band energies (8 atoms, 32 k-points, with a search for the band edges over many further k-points): 5.0 min on 16 vCPUs (Intel Xeon).", "r²SCAN+SOC single point with independent-particle optics (8 atoms, 54 k-points, 1,458-point k-mesh for the optics, 136 empty bands): 19 min on 32 vCPUs (Intel Xeon).", "r²SCAN single point with independent-particle optics (8 atoms, 54 k-points, 1,458-point k-mesh for the optics, 68 empty bands): 93 s on 16 vCPUs (AMD EPYC).", "r²SCAN single point with independent-particle optics (8 atoms, 54 k-points, 68 empty bands, k·p interpolation between the k-points): 9.5 min on 4 vCPUs (Intel Xeon).", "Together these used 13 vCPU-hours."]}}